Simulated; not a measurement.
{"formula": "SrRh2Al3", "space_group": "Cmcm", "property": "orbital make-up of the electronic states", "method": {"name": "r²SCAN, with Löwdin's projections of the states", "program": "our DFT code", "known_error": "In our tests on 61 crystals, our DFT code and VASP agreed within 0.05 eV on a centre and 1 point on a share nine times in ten, but another choice of orbitals often changes a share by 10 to 60% of itself, and typically moves a centre by 0.1 eV, or by 0.3 for an early metal's d and 0.7 for a metal's p."}, "notes": ["Our DFT code projects the states on free atoms' orbitals, made orthogonal by Löwdin's method, and our own script averages over energy, so counts and shares are approximate.", "A shell's centre is the mean energy of the middle 80% of its filled states, over all its element's atoms, and its marks are the means around their 10% and 90% points. Its count includes its share of the bonds, so a formally empty shell has one too.", "Energies are from the Fermi level, and states are counted down to −12 eV, or −17 for Al 3p. A shell may have gaps between its marks, so its centre is a mean and needn't be a level. Weight in a distant band can pull a mark far out, and the centre too.", "Densities of states are of both spins, and are converged to about 5%, except beside narrow peaks and in dips. Those at the Fermi level are averaged over about 0.1 eV, so beside a steep edge they take in its tail.", "The rest of the states lies in shells that aren't named, such as most elements' outer s, or in no orbital, as between the atoms. Most metals' empty p shells aren't projected on, so their neighbours' counts and shares take in part of that weight.", "The empty d shell of Sr is projected on for the shares, and not for the counts.", "The d shell of Sr is wide enough to take in part of the neighbours' states, so its weight at the Fermi level can be too high."], "values": {"filled_shells": {"Rh 4d": {"electrons_per_atom": 8.6, "centre_eV": -2.77, "lower_mark_eV": -4.6, "upper_mark_eV": -1.2}, "Al 3p": {"electrons_per_atom": 2.2, "centre_eV": -3.0, "lower_mark_eV": -6.2, "upper_mark_eV": -0.5}}, "states_at_the_fermi_level_per_eV_per_atom": 0.36, "mean_states_per_eV_per_atom_in_ranges_from_the_fermi_level": {"−1.5 to 0 eV": 0.57, "−0.3 to 0 eV": 0.39, "0 to 0.3 eV": 0.35, "0 to 1.5 eV": 0.38}, "shares_at_the_fermi_level_percent": {"Al 3p": 40, "Rh 4d": 29, "Sr 4d": 20, "the rest": 12}, "states_at_the_fermi_level_per_eV_per_atom_of_its_element": {"Sr 4d": 0.42, "Rh 4d": 0.31, "Al 3p": 0.28}}, "structure": {"cell": {"a": 10.385, "b": 7.778, "c": 5.618}, "sites": [["Sr", "4c", 0, 0.1522, 0.25], ["Rh", "8e", 0.3041, 0, 0], ["Al", "4c", 0, 0.5624, 0.25], ["Al", "8g", 0.2013, 0.7771, 0.25]], "relaxed_in": "r²SCAN", "starting_structure": "a calculated one from the Alexandria database"}, "ground_state": {"method": "r²SCAN", "program": "our DFT code", "energy_above_hull_meV_per_atom": 41, "magnetic_order": "none"}, "notes_on_the_results": {"notes": ["Within 1.5 eV of the Fermi level the density of states, per eV and atom and averaged over about 0.1 eV, is highest (0.98) at −1.40 eV. Within 1.5 eV of the Fermi level it is lowest (0.26) at +1.00 eV."]}, "run_times": {"this_property": ["Our DFT code, r²SCAN single point with density of states, 2 runs (12 atoms, 252 k-points, 1,452-point k-mesh for the density of states): 20 to 24 s each on 16 vCPUs (AMD EPYC).", "Of these, the runs added for the analysis of the shells (methods run: r²SCAN) used 5.3 vCPU-minutes.", "Of these, the runs added for the analysis of the Fermi level (methods run: r²SCAN) used 6.4 vCPU-minutes.", "A calculation may also rest on runs that weren't added for it."]}}